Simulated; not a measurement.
{"formula": "Sr2LuReO6", "space_group": "P2_1/c", "property": "refractive index and optical absorption", "method": {"name": "r²SCAN by independent particles, moved to HSE06's gap, without excitons, local fields, phonons or spin–orbit coupling", "program": "dft", "known_error": "We have no test on magnets, and in our tests on 54 other crystals with direct gaps over 1.2 eV, it missed the refractive index measured below the gap by 3% on average."}, "notes": ["Spin–orbit coupling, which is left out, may change the gap and this spectrum.", "r²SCAN puts lutetium's filled 4f level too high, so it may form the valence top here or mix into it, where a real crystal's doesn't.", "The onsets share the error of HSE06's gap. In our one test on a magnet of a 4d or 5d metal HSE06's gap was about 2 eV wider than the measured one, and in 44 magnetic insulators of 3d metals it missed by 0.7 eV on average.", "The remaining notes are on the crystal's structure and ground state.", "The magnetic orders were compared without spin–orbit coupling, which is strong on Re, and can change which is lowest.", "r²SCAN can choose the wrong magnetic order, or give one to a crystal that really has none."], "caution": "Some of these results are doubtful; see the notes after them.", "structure": {"cell": {"a": 5.777, "b": 5.787, "c": 9.947, "beta": 125.63}, "sites": [["Sr", "4e", 0.2572, 0.0268, 0.7496], ["Lu", "2a", 0, 0, 0], ["Re", "2d", 0.5, 0, 0.5], ["O", "4e", 0.1975, 0.013, 0.2648], ["O", "4e", 0.2691, 0.7117, 0.0381], ["O", "4e", 0.3304, 0.2359, 0.0362]], "relaxed_in": "r²SCAN", "starting_structure": "a calculated one from the Open Quantum Materials Database"}, "values": {"refractive_index_at_long_wavelengths": 2.61, "electronic_permittivity": 6.81, "refractive_index_at_589_nm": 1.07, "refractive_index_at_589_nm_by_polarisation": {"along c": 0.02, "along b": 1.15, "perpendicular to the bc plane": 2.63}, "birefringence_at_long_wavelengths": 0.716, "birefringence_at_589_nm": 2.611, "abbe_number": null, "onset_of_direct_absorption_at_1_per_μm_eV": 1.47, "onset_above_band_gap_eV": 0.06, "onset_of_direct_absorption_at_10_per_μm_eV": 1.63, "direct_absorption_at_589_nm_per_μm": 0.47, "efficiency_of_an_ideal_solar_cell_0.5_μm_thick_by_direct_absorption_percent": 27.5}, "ground_state": {"method": "r²SCAN", "program": "dft", "energy_above_hull_meV_per_atom": 4, "magnetic_order": "antiferromagnetic"}, "notes_on_the_results": {"notes": ["Every transition is moved up by 1.22 eV, which makes the least direct gap 1.43 eV, as in HSE06. That is also its band gap, to within 0.02 eV.", "The transition across r²SCAN's least direct gap is forbidden or nearly so: its Kane energy 2|p|²/m is under 0.01 eV. No transition at that point up to 3.0 eV higher has a mean Kane energy of 1 eV.", "Some polarisation reaches 1 per μm at 1.45 eV, and at 1.66 eV all of them do, a spread of 0.21 eV. The first polarisation lies along b and the last perpendicular to the bc plane, 90° apart.", "Up to 8 eV, the mean ε₂, smoothed by 0.1 eV, has peaks of 20 at 1.7 eV, 4.1 at 2.5 eV, 1.8 at 3.1 eV and 4.1 at 5.8 eV.", "Light of 589 nm lies above the direct gap, so the index there is the real part of a complex one, which we haven't tested and which can change fast with the wavelength. The mean index rises by 0.5430 from 656 to 486 nm, for an Abbe number of 0.2, which doesn't count, since the crystal absorbs at or near those wavelengths.", "Sunlight (AM1.5G) offers 32.3 mA/cm² above the band gap of 1.41 eV, of which a film 500 nm thick on a mirror, with no reflection at its front, absorbs 26.9. With only the radiative loss of a perfect absorber with that gap, a film's efficiency would be 27.5%. That is as uncertain as the absorption near the edge.", "The shift exceeds the gap that it corrects, so the strength of the absorption near the edge is uncertain. Where that absorption is strong, the index is uncertain too, even at long wavelengths. In a magnet one shift for all transitions is crude, and those within an ion's own shell, which colour many such crystals, are missing. If p, d or f levels of Re form a band edge, spin–orbit coupling mixes them, which can brighten a weak or forbidden transition, though not one that parity forbids, and can shrink the spread between polarisations.", "HSE06 can hold up moments and open a false gap in a compound of a 4d or 5d metal that is really a metal, as many ruthenates and molybdates are.", "The remaining notes are on the crystal's structure and ground state.", "The ground state's band edges weren't searched for again with spin–orbit coupling, so its gap with that may be too wide.", "Without a U, the gap in r²SCAN of a compound with moments on an open d shell can be several times too narrow."]}, "run_times": {"this_property": ["HSE06 single point with band energies (40 atoms, 18 k-points, bands at 11 k-points, spin-polarised): 70 s on 32 vCPUs (AMD EPYC).", "r²SCAN single point with independent-particle optics (40 atoms, 192 k-points, 389 bands, k·p interpolation between the k-points, spin-polarised): 8.1 min on 16 vCPUs (Intel Xeon).", "r²SCAN single point with independent-particle optics (40 atoms, 192 k-points, 1 k-point for the optics, 126 empty bands, spin-polarised): 5.2 min on 16 vCPUs (Intel Xeon).", "Together these used 4.1 vCPU-hours."]}}